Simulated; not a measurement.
{"formula": "C16H13IOSe", "space_group": "P-1", "property": "electric field gradients and quadrupole couplings", "method": {"name": "r²SCAN+rVV10", "program": "dft", "known_error": "In our tests on 74 crystals, 83 quadrupole couplings of various elements lay typically 10% from the measured ones, and within 25% four times in five, though small ones can be far off."}, "notes": ["The gradients are for atoms at rest. Vzz is the tensor's principal value of largest size. A coupling is the size of eQVzz/h, for the isotope's tabulated quadrupole moment Q (Stone, IAEA, INDC(NDS)-0833, 2021). A site's number counts its element's sites in the structure's order.", "Spin–orbit coupling is left out, which can move the gradients at and beside I. In our tests it moved some heavy elements' by next to nothing, and Bi's in Bi₂Se₃ by over half.", "Our tests had no ²H. Where water or a CH₃, NH₃ or NH₄ group turns, a measured coupling is an average, and can be far smaller.", "The remaining notes are on the crystal's structure and ground state.", "In a crystal of molecules, the gap in r²SCAN+rVV10 was typically 35 to 45% narrower than by G₀W₀ in our tests."], "caution": "Some of these results are doubtful; see the notes after them.", "values": {"sites": {"C1": {"Vzz_1e21_V_per_m2": 2.91, "asymmetry": 0.06}, "C2": {"Vzz_1e21_V_per_m2": 3.19, "asymmetry": 0.08}, "C3": {"Vzz_1e21_V_per_m2": 3.07, "asymmetry": 0.13}, "C4": {"Vzz_1e21_V_per_m2": 0.72, "asymmetry": 0.25}, "C5": {"Vzz_1e21_V_per_m2": 4.08, "asymmetry": 0.4}, "C6": {"Vzz_1e21_V_per_m2": 2.6, "asymmetry": 0.23}, "C7": {"Vzz_1e21_V_per_m2": 2.67, "asymmetry": 0.27}, "C8": {"Vzz_1e21_V_per_m2": -2.62, "asymmetry": 0.42}, "C9": {"Vzz_1e21_V_per_m2": 1.64, "asymmetry": 0.86}, "C10": {"Vzz_1e21_V_per_m2": 2.83, "asymmetry": 0.12}, "C11": {"Vzz_1e21_V_per_m2": -1.99, "asymmetry": 0.25}, "C12": {"Vzz_1e21_V_per_m2": -3.32, "asymmetry": 0.41}, "C13": {"Vzz_1e21_V_per_m2": 2.23, "asymmetry": 0.3}, "C14": {"Vzz_1e21_V_per_m2": 2.58, "asymmetry": 0.22}, "C15": {"Vzz_1e21_V_per_m2": 2.39, "asymmetry": 0.19}, "C16": {"Vzz_1e21_V_per_m2": -2.77, "asymmetry": 0.22}, "H1": {"Vzz_1e21_V_per_m2": 2.89, "asymmetry": 0.06, "isotope": "2H", "quadrupole_coupling_size_MHz": 0.199, "highest_NQR_line_MHz": 0.153}, "H2": {"Vzz_1e21_V_per_m2": 2.87, "asymmetry": 0.06, "isotope": "2H", "quadrupole_coupling_size_MHz": 0.198, "highest_NQR_line_MHz": 0.151}, "H3": {"Vzz_1e21_V_per_m2": 2.54, "asymmetry": 0.07, "isotope": "2H", "quadrupole_coupling_size_MHz": 0.175, "highest_NQR_line_MHz": 0.134}, "H4": {"Vzz_1e21_V_per_m2": 2.86, "asymmetry": 0.06, "isotope": "2H", "quadrupole_coupling_size_MHz": 0.198, "highest_NQR_line_MHz": 0.152}, "H5": {"Vzz_1e21_V_per_m2": 2.81, "asymmetry": 0.04, "isotope": "2H", "quadrupole_coupling_size_MHz": 0.194, "highest_NQR_line_MHz": 0.148}, "H6": {"Vzz_1e21_V_per_m2": 2.89, "asymmetry": 0.07, "isotope": "2H", "quadrupole_coupling_size_MHz": 0.2, "highest_NQR_line_MHz": 0.153}, "H7": {"Vzz_1e21_V_per_m2": 2.79, "asymmetry": 0.03, "isotope": "2H", "quadrupole_coupling_size_MHz": 0.193, "highest_NQR_line_MHz": 0.146}, "H8": {"Vzz_1e21_V_per_m2": 2.71, "asymmetry": 0.09, "isotope": "2H", "quadrupole_coupling_size_MHz": 0.187, "highest_NQR_line_MHz": 0.145}, "H9": {"Vzz_1e21_V_per_m2": 2.83, "asymmetry": 0.07, "isotope": "2H", "quadrupole_coupling_size_MHz": 0.196, "highest_NQR_line_MHz": 0.15}, "H10": {"Vzz_1e21_V_per_m2": 2.88, "asymmetry": 0.07, "isotope": "2H", "quadrupole_coupling_size_MHz": 0.199, "highest_NQR_line_MHz": 0.153}, "H11": {"Vzz_1e21_V_per_m2": 2.77, "asymmetry": 0.03, "isotope": "2H", "quadrupole_coupling_size_MHz": 0.192, "highest_NQR_line_MHz": 0.145}, "H12": {"Vzz_1e21_V_per_m2": 2.85, "asymmetry": 0.08, "isotope": "2H", "quadrupole_coupling_size_MHz": 0.197, "highest_NQR_line_MHz": 0.152}, "H13": {"Vzz_1e21_V_per_m2": 2.85, "asymmetry": 0.08, "isotope": "2H", "quadrupole_coupling_size_MHz": 0.197, "highest_NQR_line_MHz": 0.152}, "O": {"Vzz_1e21_V_per_m2": 17.1, "asymmetry": 0.88, "isotope": "17O", "quadrupole_coupling_size_MHz": 10.6, "highest_NQR_line_MHz": 2.86}, "Se": {"Vzz_1e21_V_per_m2": -59.9, "asymmetry": 0.53}, "I": {"Vzz_1e21_V_per_m2": 111, "asymmetry": 0.17, "Vzz_axis": "towards a neighbouring C", "isotope": "127I", "quadrupole_coupling_size_MHz": 1844, "highest_NQR_line_MHz": 550}}}, "structure": {"cell": {"a": 8.299, "b": 9.143, "c": 10.609, "alpha": 85.6, "beta": 69.23, "gamma": 67.3}, "sites": [["C", "2i", 0.0528, 0.0313, 0.2847], ["C", "2i", 0.1389, 0.9077, 0.353], ["C", "2i", 0.1588, 0.1039, 0.1908], ["C", "2i", 0.2251, 0.5589, 0.1847], ["C", "2i", 0.23, 0.5549, 0.5775], ["C", "2i", 0.2376, 0.4639, 0.9643], ["C", "2i", 0.2472, 0.577, 0.0386], ["C", "2i", 0.258, 0.3888, 0.6194], ["C", "2i", 0.261, 0.4753, 0.8271], ["C", "2i", 0.2821, 0.7059, 0.9725], ["C", "2i", 0.2665, 0.3528, 0.7427], ["C", "2i", 0.294, 0.6072, 0.7645], ["C", "2i", 0.3065, 0.7206, 0.8364], ["C", "2i", 0.3288, 0.8552, 0.3275], ["C", "2i", 0.35, 0.052, 0.1635], ["C", "2i", 0.4354, 0.9258, 0.2311], ["H", "2i", 0.0958, 0.9288, 0.6943], ["H", "2i", 0.0569, 0.8521, 0.4277], ["H", "2i", 0.0801, 0.6309, 0.6135], ["H", "2i", 0.0929, 0.1996, 0.1363], ["H", "2i", 0.2081, 0.448, 0.2177], ["H", "2i", 0.213, 0.362, 1.0128], ["H", "2i", 0.1039, 0.6571, 0.2492], ["H", "2i", 0.2871, 0.5568, 0.4681], ["H", "2i", 0.2902, 0.7958, 0.0287], ["H", "2i", 0.3357, 0.819, 0.7841], ["H", "2i", 0.3475, 0.5586, 0.202], ["H", "2i", 0.3934, 0.7608, 0.3834], ["H", "2i", 0.4315, 0.1087, 0.0891], ["O", "2i", 0.3261, 0.6217, 0.6293], ["Se", "2i", 0.3007, 0.145, 0.807], ["I", "2i", 0.2847, 0.23, 0.4759]], "relaxed_in": "r²SCAN+rVV10", "starting_structure": "a measured one from the Crystallography Open Database"}, "ground_state": {"method": "r²SCAN+rVV10", "program": "dft", "energy_above_hull_meV_per_atom": 218, "magnetic_order": "none"}, "notes_on_the_results": {"notes": ["By Löwdin's projections, I's p orbital along the axis of Vzz holds 1.08 electrons, and the two across it 1.92 each on average. These counts move charge from anions to cations, so they compare only between sites with like neighbours, and to about 0.03 electron. In our tests such counts followed large changes of a gradient, but not always those of about 10%.", "Where the asymmetry is near 1, Vzz's sign and axis say little.", "The remaining notes are on the crystal's structure and ground state.", "Its volume ends 7% smaller than in the measured structure from which it began. The calculation leaves out thermal and zero-point expansion."]}, "run_times": {"this_property": ["r²SCAN+rVV10 single point with electric field gradients (64 atoms, 75 k-points): 19 s on 16 vCPUs (AMD EPYC).", "r²SCAN+rVV10 single point (64 atoms, 75 k-points): 62 s on 16 vCPUs (Intel Xeon).", "Together these used 22 vCPU-minutes."]}}